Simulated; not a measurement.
{"material": "an amorphous solid of 50.0% As, 50.0% Se by atoms", "nominal_atomic_percent": {"As": 50.0, "Se": 50.0}, "how_its_cells_were_made": "A learned potential (a NEP) cooled 6 melts of about 100 atoms (starting temperature 1200 K) at 0.7 K/ps, under 0.3 GPa, and another, PET-MAD, annealed them. VASP, in r²SCAN+rVV10 without spin, then relaxed each glass's atoms and volume at 0 K. The melts were cooled under a load, which was chosen to bring six trial glasses near their measured densities. So fast a quench leaves more disorder than a real glass has, and the composition may really crystallise or unmix.", "cell": "Number 2 of 6. One cell's values scatter about the glass's.", "atoms_in_the_cell": {"As": 50, "Se": 50}, "structure": {"method": "A learned potential's quench, last relaxed in r²SCAN+rVV10 by our DFT code.", "cubic_cell_side_angstrom": 14.216, "positions_angstrom": {"As": [[8.51, 7.07, 13.41], [9.53, 4.87, 10.79], [3.54, 3.64, 0.57], [1.98, 4.21, 5.81], [7.03, 12.14, 7.98], [13.16, 13.39, 0.62], [7.68, 0.95, 12.72], [9.11, 7.43, 8.41], [8.06, 9.46, 1.56], [2.51, 6.6, 6.68], [1.59, 8.68, 3.62], [0.6, 7.88, 5.72], [13.88, 3.3, 2.69], [9.62, 10.1, 12.33], [6.22, 0.0, 10.93], [14.12, 5.69, 7.86], [7.73, 4.59, 6.25], [4.25, 13.05, 5.35], [10.27, 5.53, 7.25], [13.84, 3.77, 6.34], [10.38, 7.79, 11.89], [11.71, 9.42, 7.73], [13.21, 13.65, 8.3], [8.25, 4.64, 12.86], [12.96, 14.18, 3.03], [4.2, 1.28, 4.92], [2.22, 7.77, 10.0], [3.07, 1.46, 9.81], [0.84, 9.97, 7.2], [9.83, 12.69, 1.79], [1.5, 5.94, 12.85], [8.71, 1.46, 5.47], [5.18, 4.59, 5.73], [10.63, 13.52, 11.97], [2.09, 12.72, 7.78], [4.01, 11.65, 3.29], [12.05, 7.35, 13.68], [11.16, 2.58, 8.47], [5.64, 11.26, 13.64], [2.6, 0.18, 1.78], [0.76, 6.34, 0.95], [3.75, 7.0, 13.18], [10.57, 11.37, 8.91], [13.89, 10.26, 3.21], [6.48, 0.06, 2.01], [10.28, 6.32, 0.88], [2.81, 3.43, 8.09], [11.9, 9.47, 0.75], [3.12, 11.01, 11.4], [9.11, 8.66, 5.09]], "Se": [[11.7, 11.32, 12.17], [13.72, 9.29, 9.08], [8.79, 0.69, 1.93], [8.15, 11.43, 2.97], [11.71, 0.69, 13.65], [8.5, 12.9, 13.04], [8.73, 10.32, 10.09], [3.19, 10.02, 4.85], [0.0, 10.11, 0.75], [7.27, 2.42, 7.16], [1.11, 4.33, 9.51], [1.69, 9.14, 11.95], [6.61, 13.05, 5.73], [5.4, 10.23, 11.45], [9.43, 2.55, 10.23], [1.77, 12.5, 3.01], [3.1, 9.46, 8.58], [11.16, 12.82, 3.8], [2.0, 3.64, 12.96], [10.73, 6.79, 5.3], [12.06, 6.0, 9.0], [13.2, 4.64, 0.85], [2.25, 1.74, 3.61], [4.28, 6.74, 10.84], [5.97, 1.94, 3.43], [11.82, 2.06, 2.78], [3.28, 11.69, 13.78], [10.21, 4.08, 14.17], [2.48, 5.19, 2.11], [5.16, 5.13, 13.86], [0.78, 0.76, 0.31], [10.67, 0.86, 6.88], [12.87, 1.36, 9.68], [7.68, 7.82, 3.31], [13.43, 5.05, 4.33], [12.7, 10.81, 6.07], [7.87, 14.08, 9.17], [7.65, 5.99, 9.71], [5.71, 9.37, 0.96], [4.41, 6.81, 5.17], [7.48, 7.93, 6.71], [4.07, 14.07, 8.42], [5.13, 2.19, 10.75], [4.88, 4.67, 8.15], [9.06, 3.65, 4.46], [0.74, 12.87, 9.8], [12.14, 8.57, 3.0], [5.7, 0.94, 14.08], [0.65, 0.07, 6.6], [9.16, 11.6, 6.96]]}}, "density": {"method": "The volume that VASP's r²SCAN+rVV10 gave after the learned potential's quench.", "known_error": "It was about 4% under the measured density in 32 chalcogenide glasses and films.", "g_per_cm3": 4.45}, "thermal_conductivity": {"method": "Calculated by the harmonic theory of Allen and Feldman, in r²SCAN+rVV10 without spin, by our plane-wave PAW DFT code. That relaxed the cell's atoms again at its volume, to 0.003 eV/Å, and found its force constants by perturbation theory, at 300 eV and Γ. They were interpolated to 4×4×4 wavevectors. The long-ranged forces of the Born charges are left out in this cell, and the levels there are smeared by 0.05 eV. A mode's diffusivity sums its couplings to the others by the heat flux, and we gave that sum's delta function a Gaussian's standard deviation of 0.39 meV, which is four spacings of the lower half of the modes. The modes have Bose–Einstein statistics, and the structure is frozen at every temperature. Anharmonicity, the long free paths of sound waves, any electrons' heat and a film's interfaces are left out.", "known_error": "It usually reads low, and it failed its check on changes. For about 35 chalcogenide glasses and films at room temperature, it gave a median of about 0.75 of the measured value, and 0.6 to 1.15 for eight in ten. Most bulk selenides read about 0.7, as did Ge₂Sb₂Te₅, the best-measured film, while one laboratory's films and two Te-rich glasses mostly read high. It followed the changes among bulk Ge–Ga–Se glasses, but among like tellurides it did worse than assuming none. Other temperatures are unchecked, and many such glasses soften or crystallise below 600 K.", "at_300_k_w_per_m_k": 0.155, "along_x_y_and_z_at_300_k_w_per_m_k": [0.161, 0.158, 0.145], "by_temperature_w_per_m_k": {"100 K": 0.139, "150 K": 0.148, "200 K": 0.152, "250 K": 0.154, "300 K": 0.155, "400 K": 0.156, "500 K": 0.157, "600 K": 0.157}, "notes_on_the_results": {"cautions": ["Its response to a field was very uneven, or off by over 10% by the program's estimate, so it was run again without the field."]}}, "run_times": ["r²SCAN+rVV10 relaxation, perturbation theory with a field and Allen–Feldman sums in our DFT code (100 atoms): 956 s on 16 vCPUs (AMD EPYC).", "r²SCAN+rVV10 relaxation, perturbation theory and Allen–Feldman sums in our DFT code (100 atoms): 848 s on 16 vCPUs (AMD EPYC)."]}